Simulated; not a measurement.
{"formula": "Zr4AlC2Bi", "space_group": "P-6m2", "property": "electric field gradients and quadrupole couplings", "method": {"name": "r²SCAN", "program": "dft", "known_error": "In our tests on 74 crystals, 83 quadrupole couplings of various elements lay typically 10% from the measured ones, and within 25% four times in five, though small ones can be far off."}, "notes": ["The gradients are for atoms at rest. Vzz is the tensor's principal value of largest size. A coupling is the size of eQVzz/h, for the isotope's tabulated quadrupole moment Q (Stone, IAEA, INDC(NDS)-0833, 2021, and for Bi arXiv:2503.19488). A site's number counts its element's sites in the structure's order. The gradients are calculated with harder PAW data than usual, which can change the gradients at elements other than Bi by about a tenth.", "Spin–orbit coupling is left out, which can move the gradients at and beside Bi. In our tests it moved some heavy elements' by next to nothing, and Bi's in Bi₂Se₃ by over half.", "At Zr1, Zr2, Al and C, a coarser mesh of k-points may change the gradient by up to a quarter, or by 0.04 × 10²¹ V/m² where it is small."], "values": {"sites": {"Zr1": {"Vzz_1e21_V_per_m2": 4.12, "asymmetry": 0.0, "isotope": "91Zr", "quadrupole_coupling_size_MHz": 17.5, "highest_NQR_line_MHz": 5.26}, "Zr2": {"Vzz_1e21_V_per_m2": 3.9, "asymmetry": 0.0, "isotope": "91Zr", "quadrupole_coupling_size_MHz": 16.6, "highest_NQR_line_MHz": 4.98}, "Al": {"Vzz_1e21_V_per_m2": -5.62, "asymmetry": 0.0, "isotope": "27Al", "quadrupole_coupling_size_MHz": 19.9, "highest_NQR_line_MHz": 5.98}, "C": {"Vzz_1e21_V_per_m2": 0.18, "asymmetry": 0.0}, "Bi": {"Vzz_1e21_V_per_m2": -55.6, "asymmetry": 0.0, "Vzz_axis": "along c", "isotope": "209Bi", "quadrupole_coupling_size_MHz": 568, "highest_NQR_line_MHz": 94.6}}}, "structure": {"cell": {"a": 3.386, "c": 14.557}, "sites": [["Zr", "2g", 0, 0, 0.331], ["Zr", "2h", "1/3", "2/3", 0.161], ["Al", "1a", 0, 0, 0], ["C", "2i", "2/3", "1/3", 0.2472], ["Bi", "1d", "1/3", "2/3", 0.5]], "relaxed_in": "r²SCAN", "starting_structure": "a calculated one from the Open Quantum Materials Database"}, "ground_state": {"method": "r²SCAN", "program": "dft", "energy_above_hull_meV_per_atom": 45, "magnetic_order": "none"}, "notes_on_the_results": {"notes": ["By Löwdin's projections, Bi's p orbital along the axis of Vzz holds 1.35 electrons, and the two across it 1.08 each on average. These counts move charge from anions to cations, so they compare only between sites with like neighbours, and to about 0.03 electron. In our tests such counts followed large changes of a gradient, but not always those of about 10%."]}, "run_times": {"this_property": ["r²SCAN single point with electric field gradients (8 atoms, 3,456 k-points, 800 eV cutoff): 35 s on 16 vCPUs (AMD EPYC).", "r²SCAN single point with electric field gradients (8 atoms, 1,805 k-points, 800 eV cutoff): 69 s on 4 vCPUs (AMD EPYC).", "r²SCAN single point (8 atoms, 900 k-points): 22 s on 4 vCPUs (AMD EPYC).", "Together these used 15 vCPU-minutes."]}}